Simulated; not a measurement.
{"formula": "Ga2O3", "space_group": "Pbcn", "property": "point defect", "of": {"defect": "Ga vacancy"}, "method": {"name": "r²SCAN supercell at one k-point, searched from several starting structures in PBEsol, corrected for its size, and set against HSE06's band edges", "program": "VASP 6.6.1, with our DFT code for the band edges and the permittivity, and pydefect 0.10.1 for the correction", "known_error": "This sort of defect wasn't checked systematically, but donors' levels deeper than 0.1 eV were 0.4 eV from measured ones on average, and anion vacancies' 0.6 eV, and localised holes were up to 0.8 eV too deep; formation energies were 0.5 eV off for Schottky and Frenkel pairs, nearly all in halides, and a like calculation of neutral oxygen vacancies was 0.8 eV off."}, "notes": ["Charges from +3 to −3 were calculated, in a supercell of 80 atoms whose images lie 10.0 Å apart. There, at one mean-value k-point, away from Γ, VASP relaxed 70 defect structures with PBEsol, and then, with r²SCAN, the best at each charge that the defect held. A relaxation stops, often at its first step in the second functional, once it is predicted to gain under 4 meV more in the first or 8 meV in the second, and that gain is counted. One that runs out of steps may have up to 50 meV left. The size correction (after Kumagai and Oba) uses a static permittivity of 13.2 to 19.3 by axis.", "At a charge of −1 or above, the vacancy's holes can bond the anions around it in many ways. So further starting structures brought those anions together, or moved one towards the empty site. The most promising new structures, if any, were also relaxed in r²SCAN, and count where it finds them clearly lower. A still lower one isn't ruled out.", "The remaining notes are on the crystal's structure and ground state.", "The gap in r²SCAN is typically 20 to 30% too narrow, by our tests."], "caution": "Some of these results are doubtful; see the notes after them.", "structure": {"cell": {"a": 7.351, "b": 4.996, "c": 5.11}, "sites": [["Ga", "8d", 0.1138, 0.2473, 0.0286], ["O", "4c", 0, 0.9525, 0.25], ["O", "8d", 0.1538, 0.3925, 0.3971]], "relaxed_in": "r²SCAN", "starting_structure": "a calculated one from the Materials Cloud three-dimensional crystals database, as copied in the data set Massive Atomic Diversity"}, "values": {"host_band_gap_eV": 4.3, "stable_charges": [1, -2, -3], "further_charges_may_be_stable": true, "transition_levels": [{"charges": "+1/-2", "above_valence_band_eV": null, "below_conduction_band_eV": null}, {"charges": "-2/-3", "above_valence_band_eV": 2.38, "below_conduction_band_eV": 1.92, "kind": "hole localised at the defect"}], "formation_energy_with_fermi_level_at_valence_band_top_eV": {"+1": 3.54, "0": 5.53, "-1": 7.3, "-2": 9.14, "-3": 11.52}, "formation_energy_with_fermi_level_in_mid_gap_eV": 4.85, "growth_for_these_energies": {"favours_the_defect": "most", "chemical_potentials_from_elements_at_0_K_eV": {"Ga": -3.37}, "in_equilibrium_with": ["O₂ gas at 1000 K and 1 bar"]}, "opposite_growth": {"chemical_potentials_from_elements_at_0_K_eV": {"Ga": -0.57}, "in_equilibrium_with": ["solid GaO from our own calculations"], "adds_to_formation_energy_eV": 2.81}, "unpaired_electrons": {"+1": 0, "-2": 1, "-3": 0}}, "ground_state": {"method": "r²SCAN", "program": "our DFT code", "energy_above_hull_meV_per_atom": 77, "magnetic_order": "none"}, "notes_on_the_results": {"notes": ["Aligned by the mean electrostatic potential, HSE06's valence-band top lies 0.80 eV below r²SCAN's, and its conduction-band bottom 0.26 eV above r²SCAN's, whose gap is 3.24 eV with the supercell's settings. Unless it is said below, a deep level stays put while those edges move, so its depth changes by that edge's shift.", "The level (+1/−2) isn't settled, since if the localised hole comes out too deep, it comes out too near the valence band. The crossing (+1/−3) doesn't depend on that, and lies 2.00 eV above the valence-band top. At the level (−2/−3) the hole is localised on a single O (one with 3 Ga neighbours). Its energy is taken from the orbital that it empties, in the distorted cell with that orbital filled, since r²SCAN would spread it out, and moves with the valence-band top from r²SCAN to HSE06.", "At a charge of −3, its 6 nearest O (at first 1.93 to 2.13 Å away) move about 0.15 Å outwards. At a charge of +1, one O atom nearby moves 2.1 Å, into the empty site, and then has 2 O at 1.44 to 1.48 Å. At a charge of −2 the defect has the localised hole. 72% of its orbital is on one O, with 8% on another O nearby. The first O's 3 bonds to Ga, of 1.86 to 1.92 Å, lengthen by 0.09 Å.", "At a charge of −1 it or the atoms near it can rearrange, but the best such structure that was found misses being stable by 0.03 eV where it comes nearest: its 6 nearest O (at first 1.93 to 2.13 Å away) move by up to 0.2 Å outwards and 0.4 Å inwards, and two O have formed a bond of 1.50 Å.", "At a charge of +1 the defect can capture an electron from the conduction-band bottom, which frees 2.30 eV. Its luminescence isn't settled, since with the atoms held the charge of 0 didn't stay on the defect, so these numbers are only for information. The atoms then rearrange, by 10.2 amu^½ Å in mass-weighted distance, and give 3.05 eV to phonons, which is more than that, so it gives off no light. Of that relaxation, 0.27 eV is the correction for the cell's size, mostly for the ions' polarisation beyond it. The motion and its forces are only those within the cell. An atom moves by 1.5 Å or more, so that distance is too long if a like site lies nearer. By the forces that set off that motion, the phonons' mean energy is 9 meV, and so the Huang–Rhys factor is 333. The two states' parabolas cross 0.05 eV up, which is the classical barrier to capture without light. Any error in HSE06's gap passes into these energies. This capture is at the level (+1/0), 1.99 eV above the valence-band top and 2.30 eV below the conduction-band bottom. That isn't among the levels above, since the state at a charge of 0 misses being stable by 0.13 eV where it comes nearest. In that state, with one unpaired electron and 72% of the atoms' spin on two O, one O atom nearby moves 1.0 Å towards the site, and then has 1 O at 1.43 Å.", "These further numbers aren't settled. States at a charge of +3 and +2 aren't counted, since this method can't put a further, loosely held hole on the same footing as the trapped first one. If they are counted, then by r²SCAN's own states, at +3, +2, +1, 0, −1, −2 and −3, without the trapped one, (+3/+2) lies 0.31 eV above the valence-band top, and (+2/+1) lies 1.21 eV above the valence-band top.", "By this method a hole also traps itself in the perfect crystal, by 0.76 eV, so no more than the rest of its depth binds it to the defect.", "These numbers aren't settled, and are only for information. Counted from the valence-band top, the runs put the level (+1/−2) at 1.87 eV.", "O₂ is taken as no richer than at 1000 K and 1 bar, and all else is at 0 K. With the Fermi level less than 0.46 eV below the conduction-band bottom its energy is below zero, so it would form until it had pushed the Fermi level back.", "The size correction reaches 2.0 eV, so the energy at a charge of −3 is less sure. Only the nearest neighbours are listed, so longer bonds may be left out. HSE06 often makes so wide a gap too narrow, by a few tenths of an eV or, in the widest, by over 2 eV, so levels may lie further from one edge or both than is given, and one just inside the true gap may be missed. The edges' error also passes into the formation energies of charged states, and of those with a shallow or localised carrier.", "The remaining notes are on the crystal's structure and ground state.", "The crystal lies 77 meV per atom above another structure of this formula, a measured one (COD 2004987) in space group C2/m."]}, "run_times": {"this_property": ["Our DFT code, r²SCAN single point (20 atoms, 75 k-points): 8 s on 4 vCPUs (AMD EPYC).", "Our DFT code, HSE06 single point with band energies (20 atoms, 36 k-points, bands at 4 k-points): 67 s on 16 vCPUs (AMD EPYC).", "Our DFT code, r²SCAN single point with band energies (20 atoms, 96 k-points, bands at 4 k-points): 11 s on 4 vCPUs (AMD EPYC).", "Our DFT code, r²SCAN DFPT Γ-point phonons, permittivity and Born charges with their ground state (20 atoms, 75 k-points, further k-points of its own for the field's response): 37 s on 16 vCPUs (AMD EPYC).", "pydefect, finite-size charge corrections, 87 runs: 2 to 3 s each on 4 vCPUs, summing to 3.1 min.", "Its runs, timed or not, include those on the perfect crystal, and any on an element, but not those behind its hull of competing phases."]}}